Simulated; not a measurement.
{"formula": "Mg2Pt3Zn", "space_group": "P-3m1", "property": "relaxed structure and formation energy", "method": {"name": "r²SCAN", "program": "our DFT code", "known_error": "On alloys and other crystals with few anions or none in our tests, it missed measured formation enthalpies by 0.05 eV per atom and volumes by 1.5% on average. Its competing phases and elements may have used any of our builds. Put on one zero, their energies agreed within 0.13 meV per atom in nine of ten, but about one magnetic run in fifty ended in another state."}, "notes": ["A learned potential took the relaxation's first steps, and DFT finished it. No distortion of lower symmetry was looked for, except any that an order of spins or orbitals brings, so the crystal may be unstable against one.", "The values with spin–orbit coupling rest on a further run, with no atom moved. All the others leave it out. In our tests on six compounds, our DFT code and VASP differed by 0.01 eV per atom on average in the coupling's effect on the formation energy.", "The hull is built from a list of measured and predicted phases of these elements, in the same method. Most of those were relaxed by a learned potential and then loosely by DFT, which in a few left the potential's cell as it was.", "In our tests the cohesive energies of 22 transition metals missed by 0.4 eV per atom on average, and a compound carries its elements' errors in proportion.", "The states at the Fermi level are averaged over about 0.1 eV.", "A label such as Pt1 counts that element's sites, in the structure's order.", "The formation energy is relative to hcp Mg, fcc Pt and hcp Zn."], "caution": "Some of these results are doubtful; see the notes after them.", "values": {"formation_energy_eV_per_atom": -0.779, "energy_above_hull_meV_per_atom": 46, "cohesive_energy_eV_per_atom": 4.43, "band_gap_eV": 0.0, "states_at_fermi_level_per_eV_per_atom": 0.5, "unenhanced_sommerfeld_coefficient_mJ_per_K2_per_mol_of_atoms": 1.17, "density_g_per_cm3": 12.97, "volume_Å3_per_atom": 14.92, "magnetic_order": "none", "formation_energy_with_spin_orbit_eV_per_atom": -0.74, "band_gap_with_spin_orbit_eV": 0.0, "states_at_fermi_level_with_spin_orbit_per_eV_per_atom": 0.54, "dimensions_of_bonding": 3, "is_polar": false, "nearest_neighbours_Å": {"Mg–Pt": 2.65, "Pt–Zn": 2.68}, "neighbours": {"Mg": "8 Pt at 2.65 to 2.71 Å, 3 Zn at 3.10 Å and 3 Mg at 3.10 Å", "Pt1": "2 Zn at 2.68 Å, 6 Mg at 2.69 Å and 6 Pt at 3.12 Å", "Pt2": "5 Mg (1 at 2.65, 3 at 2.70 and 1 at 2.71 Å), 3 Zn at 2.68 Å and 6 Pt (3 at 3.07 and 3 at 3.12 Å)", "Zn": "8 Pt at 2.68 Å and 6 Mg at 3.10 Å"}, "lowest_mixture_of_other_formulas": [{"formula": "Mg3Pt4Zn", "space_group": "I4/mmm", "share_of_atoms": 0.667, "formation_energy_eV_per_atom": -0.847, "structure_is_from": "Alexandria"}, {"formula": "MgPt2Zn", "space_group": "I4/mmm", "share_of_atoms": 0.333, "formation_energy_eV_per_atom": -0.78, "structure_is_from": "OQMD"}], "energy_above_that_mixture_meV_per_atom": 46}, "structure": {"cell": {"a": 4.391, "c": 5.36}, "sites": [["Mg", "2d", "1/3", "2/3", 0.1669], ["Pt", "1a", 0, 0, 0], ["Pt", "2d", "1/3", "2/3", 0.6621], ["Zn", "1b", 0, 0, 0.5]], "relaxed_in": "r²SCAN", "before_relaxation": {"source": "a calculated one from the Alexandria database", "space_group": "P-3m1", "cell": {"a": 4.434, "c": 5.412}, "sites": [["Mg", "2d", "1/3", "2/3", 0.167], ["Pt", "1a", 0, 0, 0], ["Pt", "2d", "1/3", "2/3", 0.663], ["Zn", "1b", 0, 0, 0.5]]}}, "notes_on_the_results": {"notes": ["In a separate calculation of its elastic constants at 0 K, a strain lowered the structure's energy, so it came out mechanically unstable. These values are for it undistorted.", "Another structure of this formula, one from Alexandria in space group Cmmm, lies 43 meV per atom below the crystal. That structure has a formation energy of −0.822 eV per atom and 15.0 Å³ per atom, and is listed with 12 atoms in its primitive cell. On its own mesh of k-points, that structure's gap is zero in r²SCAN.", "No lower state came from starting with parallel spins."]}, "run_times": {"relaxation_and_ground_state": ["The learned potential PET-MAD, first guess at the structure, which DFT may not use (6 atoms): 8 s on 4 vCPUs (AMD EPYC).", "Our DFT code, r²SCAN single point, 5 runs (6 atoms): from 6 s (448 k-points, light settings) to 11 s (448 k-points, spin-polarised, light settings) on 4 vCPUs, summing to 38 s.", "Our DFT code, r²SCAN relaxation (6 atoms, 525 k-points, 4 steps): 11 s on 4 vCPUs (AMD EPYC).", "Our DFT code, r²SCAN relaxation (6 atoms, 972 k-points, 4 steps): 8 s on 16 vCPUs (AMD EPYC).", "Our DFT code, r²SCAN single point with band energies (6 atoms, 486 k-points, bands at 231 k-points): 20 s on 4 vCPUs (Intel Xeon).", "Our DFT code, r²SCAN single point with density of states (6 atoms, 288 k-points, 2,304-point k-mesh for the density of states): 19 s on 4 vCPUs (Intel Xeon).", "Our DFT code, r²SCAN+SOC single point with density of states (6 atoms, 288 k-points, 2,304-point k-mesh for the density of states): 15 s on 16 vCPUs (AMD EPYC).", "Together these used 13 vCPU-minutes."]}}